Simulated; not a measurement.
{"formula": "Sc3Sn5", "space_group": "Fddd", "property": "electric field gradients and quadrupole couplings", "method": {"name": "r²SCAN", "program": "dft", "known_error": "In our tests on 74 crystals, 83 quadrupole couplings of various elements lay typically 10% from the measured ones, and within 25% four times in five, though small ones can be far off."}, "notes": ["The gradients are for atoms at rest. Vzz is the tensor's principal value of largest size. A coupling is the size of eQVzz/h, for the isotope's tabulated quadrupole moment Q (Stone, IAEA, INDC(NDS)-0833, 2021). A site's number counts its element's sites in the structure's order.", "Spin–orbit coupling is left out, which can move the gradients at and beside Sn. In our tests it moved some heavy elements' by next to nothing, and Bi's in Bi₂Se₃ by over half."], "caution": "Some of these results are doubtful; see the notes after them.", "values": {"sites": {"Sc1": {"Vzz_1e21_V_per_m2": -2.37, "asymmetry": 0.03, "Vzz_axis": "along a (towards a neighbouring Sn)", "isotope": "45Sc", "quadrupole_coupling_size_MHz": 12.6, "highest_NQR_line_MHz": 2.7}, "Sc2": {"Vzz_1e21_V_per_m2": 2.26, "asymmetry": 0.96, "Vzz_axis": "at 90° to its shortest bond (to Sn)", "isotope": "45Sc", "quadrupole_coupling_size_MHz": 12.0, "highest_NQR_line_MHz": 2.32}, "Sn1": {"Vzz_1e21_V_per_m2": 30.5, "asymmetry": 0.11}, "Sn2": {"Vzz_1e21_V_per_m2": -15.3, "asymmetry": 0.88}}}, "structure": {"origin_choice": 2, "cell": {"a": 5.905, "b": 15.385, "c": 17.345}, "sites": [["Sc", "8a", 0.125, 0.125, 0.125], ["Sc", "16g", 0.125, 0.125, 0.453], ["Sn", "8b", 0.125, 0.125, 0.625], ["Sn", "32h", 0.0774, 0.0315, 0.2995]], "relaxed_in": "r²SCAN", "starting_structure": "a guess, made by putting other elements into a known structure and scaling its cell"}, "ground_state": {"method": "r²SCAN", "program": "dft", "energy_above_hull_meV_per_atom": 144, "magnetic_order": "none"}, "notes_on_the_results": {"notes": ["At Sn1 and Sn2, a coarser mesh of k-points may change the gradient by up to a quarter, or by 0.04 × 10²¹ V/m² where it is small.", "Where the asymmetry is near 1, Vzz's sign and axis say little.", "The remaining notes are on the crystal's structure and ground state.", "The crystal's relaxation began in space group Fdd2 with 16 atoms in the primitive cell, and ended within 0.03 Å of the higher symmetry of space group Fddd."]}, "run_times": {"this_property": ["r²SCAN single point with electric field gradients, 2 runs (16 atoms): 17 s (324 k-points) and 44 s (648 k-points) on 16 vCPUs (AMD EPYC)."]}}